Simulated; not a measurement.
{"formula": "ScZr2Ru5Si2", "space_group": "P4/mbm", "property": "orbital make-up of the electronic states", "method": {"name": "r²SCAN, with Löwdin's projections of the states", "program": "our DFT code", "known_error": "In our tests on 61 crystals, our DFT code and VASP agreed within 0.05 eV on a centre and 1 point on a share nine times in ten, but another choice of orbitals often changes a share by 10 to 60% of itself, and typically moves a centre by 0.1 eV, or by 0.3 for an early metal's d and 0.7 for a metal's p."}, "notes": ["Our DFT code projects the states on free atoms' orbitals, made orthogonal by Löwdin's method, and our own script averages over energy, so counts and shares are approximate.", "A shell's centre is the mean energy of the middle 80% of its filled states, over all its element's atoms, and its marks are the means around their 10% and 90% points. Its count includes its share of the bonds, so a formally empty shell has one too.", "Energies are from the Fermi level, and states are counted down to −12 eV, or −17 for Sc 3d, Zr 4d and Si 3p. A shell may have gaps between its marks, so its centre is a mean and needn't be a level. Weight in a distant band can pull a mark far out, and the centre too.", "Densities of states are of both spins, and are converged to about 5%, except beside narrow peaks and in dips. Those at the Fermi level are averaged over about 0.1 eV, so beside a steep edge they take in its tail.", "The rest of the states lies in shells that aren't named, such as most elements' outer s, or in no orbital, as between the atoms. Most metals' empty p shells aren't projected on, so their neighbours' counts and shares take in part of that weight.", "The d shell of Sc is wide enough to take in part of the neighbours' states, so its weight in the filled states and at the Fermi level can be too high."], "structure": {"cell": {"a": 9.793, "c": 3.248}, "sites": [["Sc", "2a", 0, 0, 0], ["Zr", "4g", 0.174, 0.674, 0], ["Ru", "2c", 0, 0.5, 0.5], ["Ru", "8j", 0.069, 0.2128, 0.5], ["Si", "4g", 0.3733, 0.8733, 0]], "relaxed_in": "r²SCAN", "starting_structure": "a calculated one from the Alexandria database"}, "values": {"filled_shells": {"Sc 3d": {"electrons_per_atom": 1.8, "centre_eV": -1.77, "lower_mark_eV": -3.6, "upper_mark_eV": -0.5}, "Zr 4d": {"electrons_per_atom": 2.8, "centre_eV": -2.28, "lower_mark_eV": -5.0, "upper_mark_eV": -0.5}, "Ru 4d": {"electrons_per_atom": 7.5, "centre_eV": -2.38, "lower_mark_eV": -4.8, "upper_mark_eV": -0.8}, "Si 3p": {"electrons_per_atom": 2.6, "centre_eV": -4.34, "lower_mark_eV": -5.9, "upper_mark_eV": -1.4}}, "states_at_the_fermi_level_per_eV_per_atom": 0.32, "mean_states_per_eV_per_atom_in_ranges_from_the_fermi_level": {"−1.5 to 0 eV": 1.04, "−0.3 to 0 eV": 0.55, "0 to 0.3 eV": 0.27, "0 to 1.5 eV": 0.4}, "shares_at_the_fermi_level_percent": {"Ru 4d": 45, "Zr 4d": 17, "Si 3p": 8, "Sc 3d": 7, "the rest": 23}, "states_at_the_fermi_level_per_eV_per_atom_of_its_element": {"Sc 3d": 0.22, "Zr 4d": 0.28, "Ru 4d": 0.29, "Si 3p": 0.13}}, "ground_state": {"method": "r²SCAN", "program": "our DFT code", "energy_above_hull_meV_per_atom": 11, "magnetic_order": "none"}, "notes_on_the_results": {"notes": ["Within 1.5 eV of the Fermi level the density of states, per eV and atom and averaged over about 0.1 eV, is highest (1.49) at −1.35 eV. Within 1.5 eV of the Fermi level it is lowest (0.22) at +0.65 eV."]}, "run_times": {"this_property": ["Our DFT code, r²SCAN single point with density of states (20 atoms, 176 k-points, 980-point k-mesh for the density of states): 57 s on 16 vCPUs (Intel Xeon)."]}}